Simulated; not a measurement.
{"formula": "RbBa2Ni2F9", "space_group": "R3m", "property": "Bader charges", "method": {"name": "r²SCAN+U (U = 2.4 eV on Ni), with Bader's analysis of the density", "program": "our DFT code", "known_error": "In our tests on over 100 crystals, our DFT code's and VASP's mean charges of an element differed by 0.01 e in the median, and by about 0.3 e at most, in perchlorates, where our DFT code's match a calculation with all the electrons."}, "notes": ["A Bader charge is not an oxidation state: in a salt it's usually smaller, and in an alloy it also counts how the atoms share the space.", "Our own script averages the atoms' charges, and gives any maximum of the density on a bond between two like atoms of a non-metal or metalloid to those atoms.", "The remaining notes are on the crystal's structure and ground state.", "In our tests on five chlorides and bromides, the gap in r²SCAN with a U was up to 1.5 eV too narrow. We have tested no fluoride, whose gap may be several eV too narrow.", "r²SCAN+U can choose the wrong magnetic order, or give one to a crystal that really has none."], "values": {"mean_charges_e": {"Rb": 0.9, "Ba": 1.74, "Ni": 1.47, "F": -0.81}, "mean_basin_volumes_Å3": {"Rb": 21.7, "Ba": 22.6, "Ni": 8.7, "F": 13.1}}, "structure": {"cell": {"a": 5.787, "c": 20.94}, "sites": [["Rb", "3a", 0, 0, 0], ["Ba", "3a", 0, 0, 0.2152], ["Ba", "3a", 0, 0, 0.421], ["Ni", "3a", 0, 0, 0.6072], ["Ni", "3a", 0, 0, 0.8243], ["F", "9b", 0.1622, 0.8378, 0.5457], ["F", "9b", 0.1628, 0.8372, 0.3195], ["F", "9b", 0.1685, 0.8315, 0.7773]], "relaxed_in": "r²SCAN+U (U = 2.4 eV on Ni)", "starting_structure": "a calculated one from the Alexandria database"}, "ground_state": {"method": "r²SCAN+U", "program": "our DFT code", "energy_above_hull_meV_per_atom": 3, "magnetic_order": "ferrimagnetic"}, "notes_on_the_results": {"notes": ["The remaining notes are on the crystal's structure and ground state.", "Its opposed Ni moments are equal, as in an antiferromagnet, and it counts as ferrimagnetic only because no symmetry relates their sites."]}, "run_times": {"this_property": ["Our DFT code, r²SCAN+U single point with Bader charges (14 atoms, 196 k-points, spin-polarised): 81 s on 4 vCPUs (Intel Xeon)."]}}